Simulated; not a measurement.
{"material": "Si/Si₀.₇₅Ge₀.₂₅ on Si₀.₂₅Ge₀.₇₅(110)", "family": "junctions of silicon, germanium and tin", "design": {"substrate": "Si0.25Ge0.75", "face": "110", "first": "Si", "second": "Si0.75Ge0.25"}, "junction": "Si/Si₀.₇₅Ge₀.₂₅ on Si₀.₂₅Ge₀.₇₅(110)", "substrate": "Si0.25Ge0.75", "face": "110", "method": "VASP. Each layer is strained to the substrate's lattice and relaxed in r²SCAN+rVV10. Its band edges are HSE06's, plus the shift that spin–orbit coupling gives the valence edge in r²SCAN. A superlattice of the two, relaxed in r²SCAN, lines them up. An alloy's conduction edge is the centre of its lowest unfolded valley. Its valence edge comes from the centre of its cell's three top levels, split again by the standard three-band formula, with its parents' calculated splitting under this strain and the cell's own strength of spin–orbit coupling.", "check_against_measurements": {"summary": "Against 19 measured junctions on (001), the barrier for holes missed by 0.10 eV on average, which passed narrowly. Most were measured by only one laboratory each, 17 have pure silicon as one side, and only three differ in tin, by up to 10%. The four barriers for electrons all join silicon to alloys with at most 35% germanium, so those in germanium-rich or tin alloys are unchecked, as are junctions of germanium with its tin alloys, the (110) face and the gaps.", "properties": {"barrier for holes": {"bar": "met", "least_change_taken_as_resolved": "0.2 eV"}, "barrier for electrons": {"bar": "missed, with only four measured junctions against the six needed, though those were 0.05 eV off on average", "least_change_taken_as_resolved": "0.2 eV"}}}, "limits": "The atoms are at rest and the interfaces abrupt. Each layer is taken as coherent and uniform, whether or not it could be grown so. This method's gaps are mostly too small, by up to about 0.3 eV in cubic III–V compounds, 0.5 in cubic II–VI ones and 0.9 in ZnO, so it can close a narrow gap that is really open. Against the centre of the top levels in cells of 256 atoms, in r²SCAN without spin–orbit coupling, an alloy's valence edge was mostly within 0.04 eV, but up to 0.12 too low in alloys of very unlike anions, whose highest, partly localised level lay up to 0.18 above it. The small cell also mixes the valleys, so the conduction edge can lie 0.3 eV above the cell's lowest level, and is then uncertain by about 0.1.", "definition": "A barrier is the step in energy that a carrier meets in passing from the first layer into the second, as the mean of the superlattice's two interfaces. For electrons it is the second layer's conduction edge less the first's, and for holes the first layer's valence edge less the second's.", "barriers_eV": {"HSE06": {"electrons": 0.139, "holes": -0.123}, "HSE06 with spin–orbit coupling": {"electrons": 0.139, "holes": -0.131}}, "alignment_as_calculated": "of type II, with electrons in the first layer and holes in the second, whose edges lie 0.78 eV apart, though its smaller barrier is near enough to zero for the method's error to change the type", "first_layer": {"material": "Si", "cell": "four atoms", "unstrained_a_by_Vegards_law_A": 5.432, "mean_strain_in_plane_percent": 3.02, "strain_along_growth_axis_percent": -1.27, "mean_tensile_stress_in_plane_GPa": 6.3, "mean_bond_lengths_A": {"Si–Si": 2.39}, "band_gap_eV": {"HSE06": 0.91, "HSE06 with spin–orbit coupling": 0.909}, "HSE06_valleys_above_conduction_edge_eV": {"Δ": [-0.0, -0.0, 0.07], "X": [0.16, 0.16, 0.03], "L": [0.67, 0.67, 1.06, 1.06], "Γ": [1.86]}, "r2SCAN_splitting_of_top_two_valence_bands_eV": 0.353, "structure_before_relaxing": {"cell_A": [[3.957, 0.0, 0.0], [0.0, 5.596, 0.0], [0.0, 0.0, 3.773]], "symbols": ["Si", "Si", "Si", "Si"], "positions_A": [[0.0, 0.0, 0.943], [0.0, 1.399, 2.83], [1.978, 2.798, 2.83], [1.978, 4.197, 0.943]]}, "structure_after_relaxing": {"cell_A": [[3.957, 0.0, 0.0], [0.0, 5.596, 0.0], [0.0, 0.0, 3.792]], "symbols": ["Si", "Si", "Si", "Si"], "positions_A": [[0.0, -0.013, 0.948], [-0.0, 1.412, 2.844], [1.978, 2.785, 2.844], [1.978, 4.21, 0.948]]}}, "second_layer": {"material": "Si0.75Ge0.25", "cell": "one special quasirandom structure of 32 atoms", "unstrained_a_by_Vegards_law_A": 5.486, "mean_strain_in_plane_percent": 2.01, "strain_along_growth_axis_percent": -1.01, "mean_tensile_stress_in_plane_GPa": 4.3, "mean_bond_lengths_A": {"Ge–Ge": 2.462, "Si–Ge": 2.414, "Si–Si": 2.383}, "band_gap_eV": {"HSE06": 0.927, "HSE06 with spin–orbit coupling": 0.917}, "HSE06_valleys_above_conduction_edge_eV": {"Δ": [0.0, 0.0, 0.04], "X": [0.11, 0.13, 0.04], "L": [0.44, 0.47, 0.76, 0.77], "Γ": [1.68]}, "splitting_of_top_two_valence_bands_from_its_parents_under_this_strain_eV": 0.22, "small_cells_own_highest_level_above_the_valence_edge_eV": 0.005, "structure_before_relaxing": {"cell_A": [[7.914, 0.0, 0.0], [0.0, 11.192, 0.0], [0.0, 0.0, 7.667]], "symbols": ["Si", "Si", "Si", "Ge", "Si", "Si", "Si", "Si", "Ge", "Si", "Si", "Si", "Ge", "Si", "Si", "Si", "Si", "Si", "Si", "Si", "Si", "Ge", "Ge", "Si", "Ge", "Si", "Ge", "Si", "Si", "Ge", "Si", "Si"], "positions_A": [[0.0, 0.0, 0.958], [0.0, 1.399, 2.875], [1.978, 2.798, 2.875], [1.978, 4.197, 0.958], [0.0, 0.0, 4.792], [0.0, 1.399, 6.708], [1.978, 2.798, 6.708], [1.978, 4.197, 4.792], [0.0, 5.596, 0.958], [0.0, 6.995, 2.875], [1.978, 8.394, 2.875], [1.978, 9.793, 0.958], [0.0, 5.596, 4.792], [0.0, 6.995, 6.708], [1.978, 8.394, 6.708], [1.978, 9.793, 4.792], [3.957, 0.0, 0.958], [3.957, 1.399, 2.875], [5.935, 2.798, 2.875], [5.935, 4.197, 0.958], [3.957, 0.0, 4.792], [3.957, 1.399, 6.708], [5.935, 2.798, 6.708], [5.935, 4.197, 4.792], [3.957, 5.596, 0.958], [3.957, 6.995, 2.875], [5.935, 8.394, 2.875], [5.935, 9.793, 0.958], [3.957, 5.596, 4.792], [3.957, 6.995, 6.708], [5.935, 8.394, 6.708], [5.935, 9.793, 4.792]]}, "structure_after_relaxing": {"cell_A": [[7.914, 0.0, 0.0], [0.0, 11.192, 0.0], [0.0, 0.0, 7.68]], "symbols": ["Si", "Si", "Si", "Ge", "Si", "Si", "Si", "Si", "Ge", "Si", "Si", "Si", "Ge", "Si", "Si", "Si", "Si", "Si", "Si", "Si", "Si", "Ge", "Ge", "Si", "Ge", "Si", "Ge", "Si", "Si", "Ge", "Si", "Si"], "positions_A": [[0.008, -0.003, 0.965], [-0.002, 1.399, 2.888], [1.978, 2.745, 2.908], [1.969, 4.16, 0.963], [0.004, -0.009, 4.794], [0.025, 1.382, 6.711], [1.956, 2.771, 6.691], [1.996, 4.179, 4.795], [-0.021, 5.615, 0.964], [0.025, 7.035, 2.885], [1.978, 8.393, 2.884], [1.976, 9.802, 0.971], [0.007, 5.592, 4.796], [-0.003, 7.053, 6.715], [1.957, 8.422, 6.717], [1.972, 9.807, 4.789], [3.951, -0.03, 0.984], [3.96, 1.39, 2.884], [5.936, 2.769, 2.885], [5.943, 4.186, 0.991], [3.954, -0.035, 4.776], [3.93, 1.378, 6.717], [5.959, 2.794, 6.715], [5.918, 4.208, 4.768], [3.976, 5.584, 0.985], [3.931, 7.01, 2.909], [5.936, 8.398, 2.889], [5.939, 9.829, 0.945], [3.95, 5.566, 4.777], [3.961, 7.034, 6.691], [5.958, 8.431, 6.713], [5.942, 9.835, 4.817]]}}, "superlattice_before_relaxing": {"cell_A": [[7.914, 0.0, 0.0], [0.0, 11.192, 0.0], [0.0, 0.0, 30.53]], "symbols": ["Si", "Si", "Si", "Si", "Si", "Si", "Si", "Si", "Si", "Si", "Si", "Si", "Si", "Si", "Si", "Si", "Si", "Si", "Si", "Si", "Si", "Si", "Si", "Si", "Si", "Si", "Si", "Si", "Si", "Si", "Si", "Si", "Si", "Si", "Si", "Si", "Si", "Si", "Si", "Si", "Si", "Si", "Si", "Si", "Si", "Si", "Si", "Si", "Si", "Si", "Si", "Si", "Si", "Si", "Si", "Si", "Si", "Si", "Si", "Si", "Si", "Si", "Si", "Si", "Si", "Si", "Si", "Ge", "Si", "Si", "Si", "Si", "Ge", "Si", "Si", "Si", "Ge", "Si", "Si", "Si", "Si", "Si", "Si", "Si", "Si", "Ge", "Ge", "Si", "Ge", "Si", "Ge", "Si", "Si", "Ge", "Si", "Si", "Si", "Si", "Si", "Ge", "Si", "Si", "Si", "Si", "Ge", "Si", "Si", "Si", "Ge", "Si", "Si", "Si", "Si", "Si", "Si", "Si", "Si", "Ge", "Ge", "Si", "Ge", "Si", "Ge", "Si", "Si", "Ge", "Si", "Si"], "positions_A": [[0.0, 11.179, 0.948], [0.0, 1.412, 2.844], [1.978, 2.785, 2.844], [1.978, 4.21, 0.948], [0.0, 11.179, 4.74], [0.0, 1.412, 6.637], [1.978, 2.785, 6.637], [1.978, 4.21, 4.74], [0.0, 11.179, 8.533], [0.0, 1.412, 10.429], [1.978, 2.785, 10.429], [1.978, 4.21, 8.533], [0.0, 11.179, 12.325], [0.0, 1.412, 14.222], [1.978, 2.785, 14.222], [1.978, 4.21, 12.325], [0.0, 5.583, 0.948], [0.0, 7.008, 2.844], [1.978, 8.381, 2.844], [1.978, 9.806, 0.948], [0.0, 5.583, 4.74], [0.0, 7.008, 6.637], [1.978, 8.381, 6.637], [1.978, 9.806, 4.74], [0.0, 5.583, 8.533], [0.0, 7.008, 10.429], [1.978, 8.381, 10.429], [1.978, 9.806, 8.533], [0.0, 5.583, 12.325], [0.0, 7.008, 14.222], [1.978, 8.381, 14.222], [1.978, 9.806, 12.325], [3.957, 11.179, 0.948], [3.957, 1.412, 2.844], [5.935, 2.785, 2.844], [5.935, 4.21, 0.948], [3.957, 11.179, 4.74], [3.957, 1.412, 6.637], [5.935, 2.785, 6.637], [5.935, 4.21, 4.74], [3.957, 11.179, 8.533], [3.957, 1.412, 10.429], [5.935, 2.785, 10.429], [5.935, 4.21, 8.533], [3.957, 11.179, 12.325], [3.957, 1.412, 14.222], [5.935, 2.785, 14.222], [5.935, 4.21, 12.325], [3.957, 5.583, 0.948], [3.957, 7.008, 2.844], [5.935, 8.381, 2.844], [5.935, 9.806, 0.948], [3.957, 5.583, 4.74], [3.957, 7.008, 6.637], [5.935, 8.381, 6.637], [5.935, 9.806, 4.74], [3.957, 5.583, 8.533], [3.957, 7.008, 10.429], [5.935, 8.381, 10.429], [5.935, 9.806, 8.533], [3.957, 5.583, 12.325], [3.957, 7.008, 14.222], [5.935, 8.381, 14.222], [5.935, 9.806, 12.325], [0.008, 11.189, 16.135], [7.912, 1.399, 18.058], [1.978, 2.745, 18.078], [1.969, 4.16, 16.132], [0.004, 11.183, 19.964], [0.025, 1.382, 21.881], [1.956, 2.771, 21.86], [1.996, 4.179, 19.965], [7.893, 5.615, 16.134], [0.025, 7.035, 18.055], [1.978, 8.393, 18.054], [1.976, 9.802, 16.141], [0.007, 5.592, 19.965], [7.91, 7.053, 21.884], [1.957, 8.422, 21.887], [1.972, 9.807, 19.959], [3.951, 11.162, 16.154], [3.96, 1.39, 18.053], [5.936, 2.769, 18.054], [5.943, 4.186, 16.161], [3.954, 11.157, 19.946], [3.93, 1.378, 21.886], [5.959, 2.794, 21.884], [5.918, 4.208, 19.937], [3.976, 5.584, 16.154], [3.931, 7.01, 18.078], [5.936, 8.398, 18.059], [5.939, 9.829, 16.115], [3.95, 5.566, 19.946], [3.961, 7.034, 21.86], [5.958, 8.431, 21.883], [5.942, 9.835, 19.986], [0.008, 11.189, 23.815], [7.912, 1.399, 25.738], [1.978, 2.745, 25.758], [1.969, 4.16, 23.813], [0.004, 11.183, 27.644], [0.025, 1.382, 29.561], [1.956, 2.771, 29.54], [1.996, 4.179, 27.645], [7.893, 5.615, 23.814], [0.025, 7.035, 25.735], [1.978, 8.393, 25.734], [1.976, 9.802, 23.821], [0.007, 5.592, 27.645], [7.91, 7.053, 29.564], [1.957, 8.422, 29.567], [1.972, 9.807, 27.639], [3.951, 11.162, 23.834], [3.96, 1.39, 25.733], [5.936, 2.769, 25.734], [5.943, 4.186, 23.841], [3.954, 11.157, 27.626], [3.93, 1.378, 29.566], [5.959, 2.794, 29.564], [5.918, 4.208, 27.617], [3.976, 5.584, 23.834], [3.931, 7.01, 25.758], [5.936, 8.398, 25.739], [5.939, 9.829, 23.795], [3.95, 5.566, 27.626], [3.961, 7.034, 29.54], [5.958, 8.431, 29.563], [5.942, 9.835, 27.666]]}, "superlattice_after_relaxing": {"cell_A": [[7.914, 0.0, 0.0], [0.0, 11.192, 0.0], [0.0, 0.0, 30.53]], "symbols": ["Si", "Si", "Si", "Si", "Si", "Si", "Si", "Si", "Si", "Si", "Si", "Si", "Si", "Si", "Si", "Si", "Si", "Si", "Si", "Si", "Si", "Si", "Si", "Si", "Si", "Si", "Si", "Si", "Si", "Si", "Si", "Si", "Si", "Si", "Si", "Si", "Si", "Si", "Si", "Si", "Si", "Si", "Si", "Si", "Si", "Si", "Si", "Si", "Si", "Si", "Si", "Si", "Si", "Si", "Si", "Si", "Si", "Si", "Si", "Si", "Si", "Si", "Si", "Si", "Si", "Si", "Si", "Ge", "Si", "Si", "Si", "Si", "Ge", "Si", "Si", "Si", "Ge", "Si", "Si", "Si", "Si", "Si", "Si", "Si", "Si", "Ge", "Ge", "Si", "Ge", "Si", "Ge", "Si", "Si", "Ge", "Si", "Si", "Si", "Si", "Si", "Ge", "Si", "Si", "Si", "Si", "Ge", "Si", "Si", "Si", "Ge", "Si", "Si", "Si", "Si", "Si", "Si", "Si", "Si", "Ge", "Ge", "Si", "Ge", "Si", "Ge", "Si", "Si", "Ge", "Si", "Si"], "positions_A": [[0.005, 11.185, 0.944], [0.0, 1.415, 2.842], [1.976, 2.787, 2.841], [1.97, 4.217, 0.948], [-0.001, 11.181, 4.738], [-0.0, 1.413, 6.636], [1.978, 2.786, 6.634], [1.979, 4.21, 4.738], [-0.0, 11.182, 8.535], [0.0, 1.418, 10.43], [1.978, 2.793, 10.425], [1.978, 4.212, 8.527], [-0.002, 11.176, 12.319], [-0.002, 1.395, 14.221], [1.978, 2.749, 14.188], [1.978, 4.213, 12.324], [0.003, 5.606, 0.958], [0.001, 7.013, 2.858], [1.976, 8.381, 2.849], [1.972, 9.801, 0.952], [-0.0, 5.582, 4.745], [-0.0, 7.01, 6.635], [1.978, 8.385, 6.637], [1.98, 9.811, 4.74], [0.0, 5.585, 8.528], [0.0, 7.006, 10.423], [1.978, 8.38, 10.43], [1.978, 9.807, 8.535], [-0.001, 5.587, 12.321], [-0.004, 7.033, 14.195], [1.978, 8.395, 14.226], [1.978, 9.81, 12.324], [3.954, 11.154, 0.976], [3.957, 1.415, 2.846], [5.938, 2.788, 2.847], [5.943, 4.235, 0.972], [3.957, 11.185, 4.744], [3.957, 1.413, 6.641], [5.935, 2.786, 6.641], [5.935, 4.21, 4.745], [3.957, 11.182, 8.536], [3.956, 1.418, 10.43], [5.935, 2.791, 10.433], [5.936, 4.212, 8.534], [3.959, 11.177, 12.317], [3.959, 1.399, 14.215], [5.936, 2.773, 14.223], [5.936, 4.212, 12.334], [3.954, 5.574, 0.972], [3.955, 7.011, 2.851], [5.938, 8.382, 2.847], [5.943, 9.807, 0.952], [3.957, 5.585, 4.744], [3.957, 7.011, 6.637], [5.935, 8.385, 6.635], [5.934, 9.809, 4.739], [3.956, 5.584, 8.529], [3.956, 7.005, 10.425], [5.935, 8.377, 10.423], [5.935, 9.807, 8.532], [3.957, 5.587, 12.325], [3.961, 7.035, 14.199], [5.936, 8.404, 14.211], [5.935, 9.81, 12.309], [0.003, 11.184, 16.138], [7.911, 1.395, 18.059], [1.981, 2.742, 18.082], [1.979, 4.152, 16.134], [0.004, 11.181, 19.966], [0.026, 1.38, 21.881], [1.956, 2.77, 21.864], [1.996, 4.177, 19.967], [7.89, 5.592, 16.124], [0.024, 7.03, 18.041], [1.98, 8.394, 18.048], [1.981, 9.807, 16.137], [0.008, 5.593, 19.961], [7.91, 7.05, 21.886], [1.956, 8.42, 21.886], [1.97, 9.801, 19.958], [3.954, 11.187, 16.126], [3.96, 1.385, 18.052], [5.933, 2.766, 18.052], [5.934, 4.159, 16.138], [3.953, 11.151, 19.942], [3.93, 1.374, 21.882], [5.959, 2.793, 21.88], [5.918, 4.207, 19.932], [3.981, 5.595, 16.129], [3.933, 7.006, 18.071], [5.933, 8.399, 18.057], [5.932, 9.827, 16.11], [3.95, 5.564, 19.942], [3.961, 7.031, 21.858], [5.959, 8.429, 21.884], [5.944, 9.832, 19.987], [0.008, 11.187, 23.813], [7.911, 1.392, 25.737], [1.979, 2.738, 25.764], [1.969, 4.156, 23.82], [0.006, 11.187, 27.651], [0.029, 1.398, 29.561], [1.957, 2.807, 29.574], [1.998, 4.175, 27.647], [7.892, 5.615, 23.82], [0.025, 7.038, 25.743], [1.978, 8.396, 25.733], [1.975, 9.8, 23.819], [0.009, 5.588, 27.651], [7.915, 7.028, 29.591], [1.957, 8.409, 29.562], [1.972, 9.803, 27.641], [3.951, 11.159, 23.832], [3.961, 1.382, 25.733], [5.936, 2.763, 25.731], [5.943, 4.183, 23.84], [3.952, 11.16, 27.634], [3.927, 1.39, 29.573], [5.959, 2.806, 29.562], [5.917, 4.206, 27.608], [3.977, 5.584, 23.838], [3.932, 7.013, 25.763], [5.936, 8.404, 25.746], [5.94, 9.827, 23.796], [3.949, 5.563, 27.626], [3.957, 7.006, 29.563], [5.958, 8.409, 29.573], [5.943, 9.832, 27.683]]}, "run_times": ["r²SCAN+rVV10 relaxation of a strained layer in VASP, 2 runs (4 to 32 atoms): 120 to 881 s each on 16 vCPUs (Intel Xeon).", "r²SCAN and HSE06 levels of a strained layer in VASP, 2 runs (4 to 32 atoms): 34 to 1,124 s each on 16 vCPUs (AMD EPYC, Intel Xeon).", "r²SCAN levels of a strained layer, without and with spin–orbit coupling, in VASP, 2 runs (4 to 32 atoms): 26 to 379 s each on 16 vCPUs (AMD EPYC, Intel Xeon).", "r²SCAN relaxation of the superlattice in VASP (128 atoms): 622 s on 60 vCPUs (AMD EPYC)."]}